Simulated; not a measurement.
{"series": "Core levels of the products of the adsorption of Pt(MeCp)Me3 on bare silicides and aluminides", "what_changes": "the compound", "about": "These values are gathered from the members' own records, and the series may have further members that aren't given here. A pair of members is compared in the methods that have both. The methods disagree on it if two put it in opposite orders, each by more than any stated margin, and it's otherwise too close to tell if one is within that margin. Signs are counted likewise. A percentage is null where the mean size is within the margin. Agreement between methods doesn't show that they're right.", "quantities": [{"quantity": "Pt 4f7/2 binding energy from the Fermi level, in eV", "methods_and_checks": ["Plane-wave PAW DFT in VASP 6.6.1, as the difference of total energies with and without a core hole, corrected on a surface for the hole's periodic images. Each functional takes the same structure, which r²SCAN+rVV10 in our DFT code relaxed, mostly from a learned potential's proposal. Each element's binding energies are tied to one measured line, so the functionals' agreement on their size shows little, and it's their changes between members that test them. The runs have a frozen core, and on our test molecules r²SCAN's 2p shifts of Al, Si, P and S were on average 6 to 7% larger than all-electron PySCF's, by up to 0.6 eV, and some metals' were off by as large a share or more. A small shift whose initial- and final-state parts nearly cancel can be off by a larger one. A member with unlike atoms of an element gives the sort that its note names. Unless the quantity names an element, that atom can be of another element from one member to the next, as the one that binds comes first. Outside metals each face has its own zero, its vacuum level, so a change of binding energy between faces includes that of their potentials, and spectra wouldn't show it as it stands. Members can differ in their site and coverage, and their own records have the known errors."], "members": [{"member": "bare C54-TiSi₂(001)", "note": "4f7/2 of Pt in C3H9Pt, bonded to 3 C, and to 2 Si and Ti of the surface; its sort is unchecked against measurements", "r²SCAN": 73.09, "RPBE": 72.87, "PBEsol": 72.77}, {"member": "bare NiSi(010), in the setting Pnma, whose b is the shortest axis", "note": "4f7/2 of Pt in C2H6Pt, bonded to 2 C, and to 2 Si and 2 Ni of the surface; its sort is unchecked against measurements", "r²SCAN": 72.22, "RPBE": 72.05, "PBEsol": 71.97}, {"member": "bare RuAl(110)", "note": "4f7/2 of Pt in C8H12Pt, bonded to 3 C, and to Al and 2 Ru of the surface; its sort is unchecked against measurements", "r²SCAN": 72.2, "RPBE": 72.04, "PBEsol": 71.96}], "agreement": {"margin": 0.1, "all methods": {"on_each_member's_sign": {"agree": 3, "disagree": 0}, "on_each_pair's_order": {"agree": 2, "disagree": 0, "too_close_to_tell": 1}}, "RPBE against r²SCAN": {"on_each_member's_sign": {"agree": 3, "disagree": 0}, "on_each_pair's_order": {"agree": 2, "disagree": 0, "too_close_to_tell": 1}, "mean_difference": -0.183, "mean_absolute_difference_as_percent_of_the_mean_size": 0.3, "mean_absolute_difference_in_changes_between_members_as_percent_of_their_mean_size": 6.7}, "PBEsol against r²SCAN": {"on_each_member's_sign": {"agree": 3, "disagree": 0}, "on_each_pair's_order": {"agree": 2, "disagree": 0, "too_close_to_tell": 1}, "mean_difference": -0.27, "mean_absolute_difference_as_percent_of_the_mean_size": 0.4, "mean_absolute_difference_in_changes_between_members_as_percent_of_their_mean_size": 9.0}}}, {"quantity": "shift from free Pt(MeCp)Me3's Pt bonded to 8 C, in eV", "methods_and_checks": ["Plane-wave PAW DFT in VASP 6.6.1, as the difference of total energies with and without a core hole, corrected on a surface for the hole's periodic images. Each functional takes the same structure, which r²SCAN+rVV10 in our DFT code relaxed, mostly from a learned potential's proposal. Each element's binding energies are tied to one measured line, so the functionals' agreement on their size shows little, and it's their changes between members that test them. The runs have a frozen core, and on our test molecules r²SCAN's 2p shifts of Al, Si, P and S were on average 6 to 7% larger than all-electron PySCF's, by up to 0.6 eV, and some metals' were off by as large a share or more. A small shift whose initial- and final-state parts nearly cancel can be off by a larger one. A member with unlike atoms of an element gives the sort that its note names. Unless the quantity names an element, that atom can be of another element from one member to the next, as the one that binds comes first. Outside metals each face has its own zero, its vacuum level, so a change of binding energy between faces includes that of their potentials, and spectra wouldn't show it as it stands. Members can differ in their site and coverage, and their own records have the known errors."], "members": [{"member": "bare C54-TiSi₂(001)", "note": "4f7/2 of Pt in C3H9Pt, bonded to 3 C, and to 2 Si and Ti of the surface; counted from free Pt(MeCp)Me3's Pt bonded to 8 C; its sort is unchecked against measurements", "r²SCAN": -2.15, "RPBE": -2.19, "PBEsol": -2.09}, {"member": "bare NiSi(010), in the setting Pnma, whose b is the shortest axis", "note": "4f7/2 of Pt in C2H6Pt, bonded to 2 C, and to 2 Si and 2 Ni of the surface; counted from free Pt(MeCp)Me3's Pt bonded to 8 C; its sort is unchecked against measurements", "r²SCAN": -2.06, "RPBE": -2.14, "PBEsol": -2.0}, {"member": "bare RuAl(110)", "note": "4f7/2 of Pt in C8H12Pt, bonded to 3 C, and to Al and 2 Ru of the surface; counted from free Pt(MeCp)Me3's Pt bonded to 8 C; its sort is unchecked against measurements", "r²SCAN": -2.05, "RPBE": -2.11, "PBEsol": -1.95}], "agreement": {"margin": 0.1, "all methods": {"on_each_member's_sign": {"agree": 3, "disagree": 0}, "on_each_pair's_order": {"agree": 0, "disagree": 0, "too_close_to_tell": 3}}, "RPBE against r²SCAN": {"on_each_member's_sign": {"agree": 3, "disagree": 0}, "on_each_pair's_order": {"agree": 0, "disagree": 0, "too_close_to_tell": 3}, "mean_difference": -0.06, "mean_absolute_difference_as_percent_of_the_mean_size": 2.9, "mean_absolute_difference_in_changes_between_members_as_percent_of_their_mean_size": null}, "PBEsol against r²SCAN": {"on_each_member's_sign": {"agree": 3, "disagree": 0}, "on_each_pair's_order": {"agree": 0, "disagree": 0, "too_close_to_tell": 3}, "mean_difference": 0.0733, "mean_absolute_difference_as_percent_of_the_mean_size": 3.5, "mean_absolute_difference_in_changes_between_members_as_percent_of_their_mean_size": null}}}, {"quantity": "C 1s binding energy from the Fermi level, in eV", "methods_and_checks": ["Plane-wave PAW DFT in VASP 6.6.1, as the difference of total energies with and without a core hole, corrected on a surface for the hole's periodic images. Each functional takes the same structure, which r²SCAN+rVV10 in our DFT code relaxed, mostly from a learned potential's proposal. Each element's binding energies are tied to one measured line, so the functionals' agreement on their size shows little, and it's their changes between members that test them. The runs have a frozen core, and on our test molecules r²SCAN's 2p shifts of Al, Si, P and S were on average 6 to 7% larger than all-electron PySCF's, by up to 0.6 eV, and some metals' were off by as large a share or more. A small shift whose initial- and final-state parts nearly cancel can be off by a larger one. A member with unlike atoms of an element gives the sort that its note names. Unless the quantity names an element, that atom can be of another element from one member to the next, as the one that binds comes first. Outside metals each face has its own zero, its vacuum level, so a change of binding energy between faces includes that of their potentials, and spectra wouldn't show it as it stands. Members can differ in their site and coverage, and their own records have the known errors."], "members": [{"member": "bare C54-TiSi₂(001)", "note": "1s of C in C3H9Pt, bonded to 3 H and Pt, and to Ti of the surface; its sort is unchecked against measurements", "r²SCAN": 284.37, "RPBE": 284.37, "PBEsol": 284.42}, {"member": "bare NiSi(010), in the setting Pnma, whose b is the shortest axis", "note": "1s of C in C6H7, bonded to H and 2 C, and to Si of the surface; its sort is unchecked against measurements", "r²SCAN": 284.24, "RPBE": 284.25, "PBEsol": 284.34}, {"member": "bare RuAl(110)", "note": "1s of C in CH3, bonded to 3 H, and to Al and 2 Ru of the surface; its sort is unchecked against measurements", "r²SCAN": 284.15, "RPBE": 284.19, "PBEsol": 284.24}]}, {"quantity": "shift from free Pt(MeCp)Me3's C bonded to 3 H and Pt, in eV", "methods_and_checks": ["Plane-wave PAW DFT in VASP 6.6.1, as the difference of total energies with and without a core hole, corrected on a surface for the hole's periodic images. Each functional takes the same structure, which r²SCAN+rVV10 in our DFT code relaxed, mostly from a learned potential's proposal. Each element's binding energies are tied to one measured line, so the functionals' agreement on their size shows little, and it's their changes between members that test them. The runs have a frozen core, and on our test molecules r²SCAN's 2p shifts of Al, Si, P and S were on average 6 to 7% larger than all-electron PySCF's, by up to 0.6 eV, and some metals' were off by as large a share or more. A small shift whose initial- and final-state parts nearly cancel can be off by a larger one. A member with unlike atoms of an element gives the sort that its note names. Unless the quantity names an element, that atom can be of another element from one member to the next, as the one that binds comes first. Outside metals each face has its own zero, its vacuum level, so a change of binding energy between faces includes that of their potentials, and spectra wouldn't show it as it stands. Members can differ in their site and coverage, and their own records have the known errors."], "members": [{"member": "bare C54-TiSi₂(001)", "note": "1s of C in C3H9Pt, bonded to 3 H and Pt, and to Ti of the surface; counted from free Pt(MeCp)Me3's C bonded to 3 H and Pt; its sort is unchecked against measurements", "r²SCAN": -1.15, "RPBE": -1.23, "PBEsol": -1.12}, {"member": "bare NiSi(010), in the setting Pnma, whose b is the shortest axis", "note": "1s of C in CH3, bonded to 3 H, and to Si of the surface; counted from free Pt(MeCp)Me3's C bonded to 3 H and Pt; its sort is unchecked against measurements", "r²SCAN": -0.94, "RPBE": -1.09, "PBEsol": -0.99}, {"member": "bare RuAl(110)", "note": "1s of C in CH3, bonded to 3 H, and to Al and 2 Ru of the surface; counted from free Pt(MeCp)Me3's C bonded to 3 H and Pt; its sort is unchecked against measurements", "r²SCAN": -0.38, "RPBE": -0.49, "PBEsol": -0.35}], "agreement": {"margin": 0.1, "all methods": {"on_each_member's_sign": {"agree": 3, "disagree": 0}, "on_each_pair's_order": {"agree": 3, "disagree": 0}}, "RPBE against r²SCAN": {"on_each_member's_sign": {"agree": 3, "disagree": 0}, "on_each_pair's_order": {"agree": 3, "disagree": 0}, "mean_difference": -0.113, "mean_absolute_difference_as_percent_of_the_mean_size": 13.8, "mean_absolute_difference_in_changes_between_members_as_percent_of_their_mean_size": 9.1}, "PBEsol against r²SCAN": {"on_each_member's_sign": {"agree": 3, "disagree": 0}, "on_each_pair's_order": {"agree": 3, "disagree": 0}, "mean_difference": 0.00333, "mean_absolute_difference_as_percent_of_the_mean_size": 4.5, "mean_absolute_difference_in_changes_between_members_as_percent_of_their_mean_size": 10.4}}}, {"quantity": "shift from free Pt(MeCp)Me3's C bonded to H, 2 C and Pt, in eV", "methods_and_checks": ["Plane-wave PAW DFT in VASP 6.6.1, as the difference of total energies with and without a core hole, corrected on a surface for the hole's periodic images. Each functional takes the same structure, which r²SCAN+rVV10 in our DFT code relaxed, mostly from a learned potential's proposal. Each element's binding energies are tied to one measured line, so the functionals' agreement on their size shows little, and it's their changes between members that test them. The runs have a frozen core, and on our test molecules r²SCAN's 2p shifts of Al, Si, P and S were on average 6 to 7% larger than all-electron PySCF's, by up to 0.6 eV, and some metals' were off by as large a share or more. A small shift whose initial- and final-state parts nearly cancel can be off by a larger one. A member with unlike atoms of an element gives the sort that its note names. Unless the quantity names an element, that atom can be of another element from one member to the next, as the one that binds comes first. Outside metals each face has its own zero, its vacuum level, so a change of binding energy between faces includes that of their potentials, and spectra wouldn't show it as it stands. Members can differ in their site and coverage, and their own records have the known errors."], "members": [{"member": "bare C54-TiSi₂(001)", "note": "1s of C in C6H7, bonded to H and 2 C, and to Ti of the surface; counted from free Pt(MeCp)Me3's C bonded to H, 2 C and Pt (the mean of 2 such atoms, at 290.23 eV in r²SCAN, which lie from 290.20 to 290.27); its sort is unchecked against measurements. Of its like atoms that share a line, only the one with the hole gives the shift. They differ in the gas, so a step to another member can include a change of atom.", "r²SCAN": -2.06, "RPBE": -2.11, "PBEsol": -2.01}, {"member": "bare NiSi(010), in the setting Pnma, whose b is the shortest axis", "note": "1s of C in C6H7, bonded to H and 2 C, and to Si of the surface; counted from free Pt(MeCp)Me3's C bonded to H, 2 C and Pt (the mean of 2 such atoms, at 290.23 eV in r²SCAN, which lie from 290.20 to 290.27); its sort is unchecked against measurements", "r²SCAN": -1.27, "RPBE": -1.37, "PBEsol": -1.27}, {"member": "bare RuAl(110)", "note": "1s of C in C8H12Pt, bonded to H and 2 C, and to Ru of the surface; the mean of 1 at -1.83 and 1 at -0.82 in r²SCAN; counted from free Pt(MeCp)Me3's C bonded to H, 2 C and Pt (the mean of 2 such atoms, at 290.23 eV in r²SCAN, which lie from 290.20 to 290.27) and free Pt(MeCp)Me3's C bonded to H, 2 C and Pt (the mean of 2 such atoms, at 289.99 eV in r²SCAN); its sort is unchecked against measurements", "r²SCAN": -1.33, "RPBE": -1.39, "PBEsol": -1.24}], "agreement": {"margin": 0.1, "all methods": {"on_each_member's_sign": {"agree": 3, "disagree": 0}, "on_each_pair's_order": {"agree": 2, "disagree": 0, "too_close_to_tell": 1}}, "RPBE against r²SCAN": {"on_each_member's_sign": {"agree": 3, "disagree": 0}, "on_each_pair's_order": {"agree": 2, "disagree": 0, "too_close_to_tell": 1}, "mean_difference": -0.07, "mean_absolute_difference_as_percent_of_the_mean_size": 4.5, "mean_absolute_difference_in_changes_between_members_as_percent_of_their_mean_size": 6.3}, "PBEsol against r²SCAN": {"on_each_member's_sign": {"agree": 3, "disagree": 0}, "on_each_pair's_order": {"agree": 2, "disagree": 0, "too_close_to_tell": 1}, "mean_difference": 0.0467, "mean_absolute_difference_as_percent_of_the_mean_size": 3.0, "mean_absolute_difference_in_changes_between_members_as_percent_of_their_mean_size": 11.4}}}, {"quantity": "shift from free Pt(MeCp)Me3's C bonded to 3 C and Pt, in eV", "methods_and_checks": ["Plane-wave PAW DFT in VASP 6.6.1, as the difference of total energies with and without a core hole, corrected on a surface for the hole's periodic images. Each functional takes the same structure, which r²SCAN+rVV10 in our DFT code relaxed, mostly from a learned potential's proposal. Each element's binding energies are tied to one measured line, so the functionals' agreement on their size shows little, and it's their changes between members that test them. The runs have a frozen core, and on our test molecules r²SCAN's 2p shifts of Al, Si, P and S were on average 6 to 7% larger than all-electron PySCF's, by up to 0.6 eV, and some metals' were off by as large a share or more. A small shift whose initial- and final-state parts nearly cancel can be off by a larger one. A member with unlike atoms of an element gives the sort that its note names. Unless the quantity names an element, that atom can be of another element from one member to the next, as the one that binds comes first. Outside metals each face has its own zero, its vacuum level, so a change of binding energy between faces includes that of their potentials, and spectra wouldn't show it as it stands. Members can differ in their site and coverage, and their own records have the known errors."], "members": [{"member": "bare C54-TiSi₂(001)", "note": "1s of C in C6H7, bonded to 3 C, and to Ti of the surface; counted from free Pt(MeCp)Me3's C bonded to 3 C and Pt; its sort is unchecked against measurements", "r²SCAN": -2.09, "RPBE": -2.14, "PBEsol": -2.05}, {"member": "bare NiSi(010), in the setting Pnma, whose b is the shortest axis", "note": "1s of C in C6H7, bonded to 3 C, and to Ni of the surface; counted from free Pt(MeCp)Me3's C bonded to 3 C and Pt; its sort is unchecked against measurements", "r²SCAN": -1.26, "RPBE": -1.39, "PBEsol": -1.29}, {"member": "bare RuAl(110)", "note": "1s of C in C8H12Pt, bonded to 3 C; counted from free Pt(MeCp)Me3's C bonded to 3 C and Pt; its sort is unchecked against measurements", "r²SCAN": -1.87, "RPBE": -1.97, "PBEsol": -1.84}], "agreement": {"margin": 0.1, "all methods": {"on_each_member's_sign": {"agree": 3, "disagree": 0}, "on_each_pair's_order": {"agree": 3, "disagree": 0}}, "RPBE against r²SCAN": {"on_each_member's_sign": {"agree": 3, "disagree": 0}, "on_each_pair's_order": {"agree": 3, "disagree": 0}, "mean_difference": -0.0933, "mean_absolute_difference_as_percent_of_the_mean_size": 5.4, "mean_absolute_difference_in_changes_between_members_as_percent_of_their_mean_size": 9.6}, "PBEsol against r²SCAN": {"on_each_member's_sign": {"agree": 3, "disagree": 0}, "on_each_pair's_order": {"agree": 3, "disagree": 0}, "mean_difference": 0.0133, "mean_absolute_difference_as_percent_of_the_mean_size": 1.9, "mean_absolute_difference_in_changes_between_members_as_percent_of_their_mean_size": 8.4}}}, {"quantity": "shift from free Pt(MeCp)Me3's C bonded to 3 H and C, in eV", "methods_and_checks": ["Plane-wave PAW DFT in VASP 6.6.1, as the difference of total energies with and without a core hole, corrected on a surface for the hole's periodic images. Each functional takes the same structure, which r²SCAN+rVV10 in our DFT code relaxed, mostly from a learned potential's proposal. Each element's binding energies are tied to one measured line, so the functionals' agreement on their size shows little, and it's their changes between members that test them. The runs have a frozen core, and on our test molecules r²SCAN's 2p shifts of Al, Si, P and S were on average 6 to 7% larger than all-electron PySCF's, by up to 0.6 eV, and some metals' were off by as large a share or more. A small shift whose initial- and final-state parts nearly cancel can be off by a larger one. A member with unlike atoms of an element gives the sort that its note names. Unless the quantity names an element, that atom can be of another element from one member to the next, as the one that binds comes first. Outside metals each face has its own zero, its vacuum level, so a change of binding energy between faces includes that of their potentials, and spectra wouldn't show it as it stands. Members can differ in their site and coverage, and their own records have the known errors."], "members": [{"member": "bare C54-TiSi₂(001)", "note": "1s of C in C6H7, bonded to 3 H and C; counted from free Pt(MeCp)Me3's C bonded to 3 H and C; its sort is unchecked against measurements", "r²SCAN": -1.77, "RPBE": -1.83, "PBEsol": -1.76}, {"member": "bare NiSi(010), in the setting Pnma, whose b is the shortest axis", "note": "1s of C in C6H7, bonded to 3 H and C; counted from free Pt(MeCp)Me3's C bonded to 3 H and C; its sort is unchecked against measurements", "r²SCAN": -1.14, "RPBE": -1.25, "PBEsol": -1.17}, {"member": "bare RuAl(110)", "note": "1s of C in C8H12Pt, bonded to 3 H and C; counted from free Pt(MeCp)Me3's C bonded to 3 H and C; its sort is unchecked against measurements", "r²SCAN": -1.51, "RPBE": -1.63, "PBEsol": -1.51}], "agreement": {"margin": 0.1, "all methods": {"on_each_member's_sign": {"agree": 3, "disagree": 0}, "on_each_pair's_order": {"agree": 3, "disagree": 0}}, "RPBE against r²SCAN": {"on_each_member's_sign": {"agree": 3, "disagree": 0}, "on_each_pair's_order": {"agree": 3, "disagree": 0}, "mean_difference": -0.0967, "mean_absolute_difference_as_percent_of_the_mean_size": 6.6, "mean_absolute_difference_in_changes_between_members_as_percent_of_their_mean_size": 9.5}, "PBEsol against r²SCAN": {"on_each_member's_sign": {"agree": 3, "disagree": 0}, "on_each_pair's_order": {"agree": 3, "disagree": 0}, "mean_difference": -0.00667, "mean_absolute_difference_as_percent_of_the_mean_size": 0.9, "mean_absolute_difference_in_changes_between_members_as_percent_of_their_mean_size": 6.3}}}, {"quantity": "shift from the substrate's own line, of a surface atom that the species has changed, in eV", "methods_and_checks": ["Plane-wave PAW DFT in VASP 6.6.1, as the difference of total energies with and without a core hole, corrected on a surface for the hole's periodic images. Each functional takes the same structure, which r²SCAN+rVV10 in our DFT code relaxed, mostly from a learned potential's proposal. Each element's binding energies are tied to one measured line, so the functionals' agreement on their size shows little, and it's their changes between members that test them. The runs have a frozen core, and on our test molecules r²SCAN's 2p shifts of Al, Si, P and S were on average 6 to 7% larger than all-electron PySCF's, by up to 0.6 eV, and some metals' were off by as large a share or more. A small shift whose initial- and final-state parts nearly cancel can be off by a larger one. A member with unlike atoms of an element gives the sort that its note names. Unless the quantity names an element, that atom can be of another element from one member to the next, as the one that binds comes first. Outside metals each face has its own zero, its vacuum level, so a change of binding energy between faces includes that of their potentials, and spectra wouldn't show it as it stands. Members can differ in their site and coverage, and their own records have the known errors."], "members": [{"member": "bare C54-TiSi₂(001)", "note": "2p3/2 of surface Ti bonded to H and 8 Si, and to C of the species; its sort is unchecked against measurements", "r²SCAN": 0.74, "RPBE": 0.68, "PBEsol": 0.69}, {"member": "bare NiSi(010), in the setting Pnma, whose b is the shortest axis", "note": "2p3/2 of surface Ni bonded to 4 Si, and to 2 C of the species; its sort is unchecked against measurements", "r²SCAN": -0.74, "RPBE": -0.72, "PBEsol": -0.71}, {"member": "bare RuAl(110)", "note": "3d5/2 of surface Ru bonded to H, 6 Al and 4 Ru, and to C and Pt of the species; its sort is unchecked against measurements", "r²SCAN": 0.61, "RPBE": 0.57, "PBEsol": 0.55}], "agreement": {"margin": 0.1, "all methods": {"on_each_member's_sign": {"agree": 3, "disagree": 0}, "on_each_pair's_order": {"agree": 3, "disagree": 0}}, "RPBE against r²SCAN": {"on_each_member's_sign": {"agree": 3, "disagree": 0}, "on_each_pair's_order": {"agree": 3, "disagree": 0}, "mean_difference": -0.0267, "mean_absolute_difference_as_percent_of_the_mean_size": 5.7, "mean_absolute_difference_in_changes_between_members_as_percent_of_their_mean_size": 5.4}, "PBEsol against r²SCAN": {"on_each_member's_sign": {"agree": 3, "disagree": 0}, "on_each_pair's_order": {"agree": 3, "disagree": 0}, "mean_difference": -0.0267, "mean_absolute_difference_as_percent_of_the_mean_size": 6.7, "mean_absolute_difference_in_changes_between_members_as_percent_of_their_mean_size": 6.1}}}]}